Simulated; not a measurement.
{"reaction": "[Sc(OiPr)3]2 → 2 Sc(OiPr)3", "what": "Splitting the dimer of triisopropoxoscandium, in the gas", "ligands": {"OiPr": "isopropoxo"}, "about": "Each species is calculated as one uncharged molecule in vacuum, in its lowest form found, whatever its form in a real solid, liquid or vapour. Molecules are chosen to fill series, and some have never been made.", "series": ["Splitting the dimer of M(OiPr)3, in the gas", "Splitting the dimer of ScZ3, in the gas"], "method": {"program": "The DFT code, in Gaussian basis sets, with all electrons and scalar relativity (X2C).", "structures": "Shapes, conformers and spins were searched with the learned potential OrbMol-v2. The lowest few of each spin were then relaxed in PBE0-D3(BJ), which also gave the harmonic vibrations. That used x2c-TZVPPall on C and H, and the energies' basis on other atoms.", "energies": "Single points on those structures, each with a search for lower electronic states, in x2c-TZVPPall (quadruple zeta from K on) with added diffuse functions, and with no counterpoise correction. Open shells are unrestricted, and so is a singlet where that lowers it. Each species has the spin that is lowest in ωB97M-V, which is the main method. ωB97M(2) is a double hybrid.", "thermal_terms": "An ideal gas at 1 bar, of rigid rotors with PBE0-D3(BJ)'s unscaled harmonic vibrations. The entropy of modes under about 100 cm⁻¹ is damped by Grimme's formula. Only one conformer counts, so entropies and free energies of floppy molecules are rough. All the methods share these terms, and the spin–orbit shift.", "charges_and_bond_orders": "Intrinsic charges and spin populations come from the DFT code's own form of intrinsic atomic orbitals, and bond orders are Wiberg–Mayer indices in similar orbitals.", "spin_orbit_coupling": "Only degenerate radicals' first-order lowering is counted, from their PBE0 orbitals, or for a free atom from the DFT code's built-in PBE atom."}, "check_against_measurements": "This reaction counts as unchecked, as the check had too few cases like it. On 20 measured enthalpies of splitting dimers (halides of Li, Na, K, Al, Ga, In, Sn and Fe, and Al2Me6), ωB97M-V is off by a mean of 5 kJ/mol (3.1%), and passes the marks that were set beforehand.", "check_of_the_search": "Of 139 random reactions that were searched again, with 2.5 times the effort and other random starts, 0 of 263 species and 2 of 32 saddles came out over 4 kJ/mol lower. The largest fall in a barrier was 41 kJ/mol (13%). The reaction enthalpies moved by a mean of 0.1 kJ/mol (0.04%). That leaves out 1 whose repeat hadn't ended.", "products_less_reactants": {"enthalpy_at_298_K_kJ_per_mol": {"ωB97M-V": 286.8, "PBE0-D3(BJ)": 280.3, "r²SCAN-D4": 274.2, "ωB97M(2)": 290.9}, "agreement": "The 4 values agree on its sign. They span 17 kJ/mol, or 6% of ωB97M-V's.", "its_parts_kJ_per_mol": {"ωB97M-V electronic energy": 292.2, "spin–orbit shift": 0.0, "PBE0-D3(BJ) zero-point energy": -5.8, "heating to 298 K": 0.4}, "PBE0-D3(BJ)_entropy_at_298_K_J_per_mol_K": 261, "ωB97M-V_Gibbs_energy_at_1_bar_kJ_per_mol": {"298 K": 209, "500 K": 154, "700 K": 99}, "D3(BJ)_dispersion's_part_of_PBE0's_value_kJ_per_mol": 53.1}, "ceilings_on_the_rate": {"method": "A rough ceiling, as no path was searched: the equilibrium constant, times the rate at which the two products would rejoin if every collision of hard spheres 5 Å across did so, and at most kT/h. A barrier to rejoining, a change of spin or the need to line up makes the real rate lower, perhaps by powers of ten. It's the forward rate alone, in the high-pressure limit, so a small molecule at a reactor's pressure can be far slower, and a surface far faster. The rates aren't checked against measurements, and an error of 10 kJ/mol changes one 8-fold at 300 °C. The methods share their entropies, whose error can be tenfold too, and isn't in the spread.", "200 °C": {"log10_of_the_rate_per_s": {"ωB97M-V": -8.5, "PBE0-D3(BJ)": -7.8, "r²SCAN-D4": -7.1, "ωB97M(2)": -9.0}, "spread_across_methods_in_powers_of_ten": 1.8, "in_ωB97M-V": {"set_by": "the products' parting", "ΔH_kJ_per_mol": 284, "log10_of_the_prefactor_of_exp(−ΔH/RT)_per_s": 22.9}}, "300 °C": {"log10_of_the_rate_per_s": {"ωB97M-V": -3.0, "PBE0-D3(BJ)": -2.4, "r²SCAN-D4": -1.8, "ωB97M(2)": -3.3}, "spread_across_methods_in_powers_of_ten": 1.5, "in_ωB97M-V": {"set_by": "the products' parting", "ΔH_kJ_per_mol": 283, "log10_of_the_prefactor_of_exp(−ΔH/RT)_per_s": 22.8}}, "400 °C": {"log10_of_the_rate_per_s": {"ωB97M-V": 0.9, "PBE0-D3(BJ)": 1.4, "r²SCAN-D4": 1.9, "ωB97M(2)": 0.6}, "spread_across_methods_in_powers_of_ten": 1.3, "in_ωB97M-V": {"set_by": "the products' parting", "ΔH_kJ_per_mol": 281, "log10_of_the_prefactor_of_exp(−ΔH/RT)_per_s": 22.7}}}, "species": [{"species": "[Sc(OiPr)3]2", "name": "triisopropoxoscandium dimer", "formula": "C18H42O6Sc2", "spin": "singlet", "starts_relaxed": {"by the learned potential": 96, "by DFT, until clearly higher": 4}, "in_PBE0-D3(BJ)": {"bonds_to_the_centre": [{"ligand": "OiPr", "count": 4, "distances_Å": {"Sc–O": 1.87}, "bond_order": 0.9, "relaxed_force_constant_N_per_m": 320, "ligand's_intrinsic_charge_e": -0.46}, {"ligand": "OiPr", "count": 1, "binds": "bridging", "distances_Å": {"Sc–O": [2.065, 2.068]}, "sum_of_those_bonds'_orders": 0.94, "ligand's_intrinsic_charge_e": -0.44}, {"ligand": "OiPr", "count": 1, "binds": "bridging", "distances_Å": {"Sc–O": [2.072, 2.081]}, "sum_of_those_bonds'_orders": 0.92, "ligand's_intrinsic_charge_e": -0.45}], "angles_degrees": {"O–Sc–O": [80, 110, 113, 117, 119]}, "distance_between_the_centres_Å": 3.175, "bond_order_between_the_centres": 0.0, "centre's_charge_e": {"intrinsic": 1.37, "Bader": 2.1}, "dipole_moment_D": 0.55, "highest_filled_level_eV": -7.12, "orbital_gap_eV": 6.5, "zero_point_energy_kJ_per_mol": 1544.8, "entropy_at_298_K_J_per_mol_K": 976, "strongest_harmonic_infrared_bands_[cm⁻¹,km/mol]": [[570, 410], [1047, 408], [1211, 961], [1232, 528], [3120, 352]], "atoms_Å": "Sc 0.000 0.000 0.000; C -0.029 -1.912 -3.580; C 0.002 -0.441 -3.202; C -1.273 0.275 -3.617; O 0.203 -0.303 -1.834; H -0.134 -2.041 -4.660; H -0.872 -2.405 -3.090; H 0.889 -2.405 -3.257; H 0.847 0.030 -3.728; H -1.426 0.224 -4.698; H -1.235 1.325 -3.321; H -2.135 -0.184 -3.125; C -4.334 -0.188 0.650; C -2.947 -0.757 0.871; C -2.701 -2.002 0.043; O -1.976 0.227 0.554; H -4.463 0.100 -0.396; H -5.103 -0.920 0.905; H -4.498 0.692 1.279; H -2.834 -1.012 1.932; H -3.421 -2.784 0.290; H -1.701 -2.405 0.232; H -2.788 -1.774 -1.022; C 0.861 -2.902 2.741; C 1.684 -2.180 1.688; C 2.124 -3.120 0.577; O 0.956 -1.118 1.164; H 0.545 -2.205 3.518; H 1.433 -3.708 3.207; H -0.033 -3.335 2.285; H 2.585 -1.778 2.175; H 2.736 -3.936 0.968; H 2.704 -2.579 -0.172; H 1.249 -3.551 0.083; Sc -2.082 2.285 0.725; C -4.489 2.783 -2.432; C -3.530 3.766 -1.784; C -4.252 5.001 -1.271; O -2.840 3.148 -0.750; H -5.005 3.235 -3.282; H -5.239 2.460 -1.705; H -3.948 1.903 -2.784; H -2.802 4.085 -2.546; H -4.764 5.525 -2.080; H -3.544 5.690 -0.807; H -4.991 4.715 -0.519; C 0.917 3.236 -1.461; C 0.847 3.085 0.046; C 0.398 4.367 0.722; O -0.043 2.034 0.393; H -0.068 3.505 -1.851; H 1.628 4.016 -1.740; H 1.224 2.301 -1.931; H 1.841 2.822 0.429; H 1.101 5.178 0.530; H 0.317 4.230 1.802; H -0.577 4.683 0.331; C -2.261 4.608 3.974; C -3.228 3.551 3.468; C -4.547 4.165 3.030; O -2.653 2.840 2.421; H -1.318 4.147 4.273; H -2.672 5.143 4.833; H -2.053 5.334 3.183; H -3.431 2.851 4.293; H -5.031 4.695 3.853; H -5.227 3.391 2.671; H -4.376 4.873 2.214"}}, {"species": "Sc(OiPr)3", "name": "triisopropoxoscandium", "formula": "C9H21O3Sc", "spin": "singlet", "starts_relaxed": {"by the learned potential": 48, "by DFT, until clearly higher": 2}, "in_PBE0-D3(BJ)": {"bonds_to_the_centre": [{"ligand": "OiPr", "count": 3, "distances_Å": {"Sc–O": 1.87}, "bond_order": 0.9, "relaxed_force_constant_N_per_m": 340, "ligand's_intrinsic_charge_e": -0.47}], "angles_degrees": {"O–Sc–O": [119, 120, 121]}, "centre's_charge_e": {"intrinsic": 1.41, "Bader": 2.1}, "dipole_moment_D": 0.18, "highest_filled_level_eV": -7.13, "orbital_gap_eV": 5.83, "zero_point_energy_kJ_per_mol": 769.5, "entropy_at_298_K_J_per_mol_K": 619, "strongest_harmonic_infrared_bands_[cm⁻¹,km/mol]": [[595, 296], [1050, 462], [1209, 1289], [2978, 171], [3126, 231]], "atoms_Å": "Sc 0.000 0.000 0.000; C -3.253 1.506 1.886; C -3.020 0.167 1.208; C -3.168 -0.991 2.180; O -1.758 0.144 0.621; H -2.532 1.646 2.696; H -3.131 2.320 1.171; H -4.258 1.563 2.309; H -3.771 0.050 0.414; H -2.995 -1.940 1.671; H -4.168 -1.011 2.620; H -2.437 -0.898 2.987; C 1.083 -2.852 2.544; C 1.785 -2.411 1.271; C 1.912 -3.551 0.276; O 1.103 -1.346 0.689; H 1.625 -3.663 3.033; H 0.073 -3.199 2.313; H 1.004 -2.019 3.244; H 2.798 -2.071 1.533; H 0.920 -3.924 0.006; H 2.486 -4.379 0.697; H 2.411 -3.210 -0.632; C 1.025 1.473 -3.623; C 1.015 2.129 -2.253; C 0.081 3.326 -2.212; O 0.652 1.200 -1.283; H 1.698 0.613 -3.628; H 0.020 1.127 -3.879; H 1.354 2.174 -4.393; H 2.035 2.478 -2.034; H 0.378 4.083 -2.942; H -0.941 3.011 -2.435; H 0.089 3.783 -1.221"}}], "notes_on_the_results": {"remarks": ["The dimer is bridged by 2 OiPr."]}, "run_times": ["search over shapes, conformers and spins, with the learned potential OrbMol-v2, 2 runs (34 to 68 atoms): 269 to 3,383 s each on 4 vCPUs (AMD EPYC).", "PBE0-D3(BJ) relaxations and vibrations, in the DFT code (68 atoms): 194 s on one H200.", "single points in four functionals, with PBE0's charges and bond orders, in the DFT code (68 atoms): 56 s on one H200.", "PBE0-D3(BJ) relaxations and vibrations, in the DFT code (34 atoms): 480 s on 16 vCPUs (AMD EPYC).", "single points in four functionals, with PBE0's charges and bond orders, in the DFT code (34 atoms): 255 s on 16 vCPUs (Intel Xeon)."]}